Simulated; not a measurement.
{"formula": "C12H11N5O6S", "space_group": "P-1", "property": "band gap", "method": {"name": "HSE06, without phonons or spin–orbit coupling, but for the values that name the coupling", "program": "dft", "known_error": ""}, "notes": ["HSE06's band edges were sought on its k-mesh, at points where the ground state's bands lie at or near their edges, and where its own levels pointed to a narrower gap. So a place that symmetry doesn't fix is usually taken from those bands, and is only rough.", "Coordinates of k are in the reciprocal axes of the conventional cell."], "structure": {"cell": {"a": 5.336, "b": 11.292, "c": 11.731, "alpha": 79.46, "beta": 79.95, "gamma": 77.11}, "sites": [["C", "2i", -0.0076, 0.4403, 0.1624], ["C", "2i", 0.0508, 0.6364, 0.4266], ["C", "2i", 0.0626, 0.1807, 0.4333], ["C", "2i", 0.1348, 0.7171, 0.5909], ["C", "2i", 0.1446, 0.2619, 0.5957], ["C", "2i", 0.1886, 0.6268, 0.5191], ["C", "2i", 0.1991, 0.1697, 0.5264], ["C", "2i", 0.2877, -0.0066, 0.864], ["C", "2i", 0.3179, 0.1733, 0.9342], ["C", "2i", 0.3208, 0.3457, 0.0078], ["C", "2i", 0.3503, 0.7139, 0.1331], ["C", "2i", 0.4537, 0.8133, 0.1418], ["H", "2i", 0.0561, 0.7235, 0.8735], ["H", "2i", 0.0956, 0.5642, 0.3728], ["H", "2i", 0.1655, 0.9257, 0.8915], ["H", "2i", 0.2565, 0.2554, 0.6662], ["H", "2i", 0.1718, 0.6961, 0.187], ["H", "2i", 0.2675, 0.0361, 0.7739], ["H", "2i", 0.3087, 0.5046, 0.0723], ["H", "2i", 0.3376, 0.5471, 0.5387], ["H", "2i", 0.3518, 0.0901, 0.5412], ["H", "2i", 0.3595, 0.8768, 0.2022], ["H", "2i", 0.4902, 0.9515, 0.8706], ["O", "2i", 0.0728, 0.475, 0.7807], ["O", "2i", 0.1051, 0.1053, 0.2594], ["O", "2i", 0.1914, 0.0827, 0.9423], ["O", "2i", 0.2557, 0.9819, 0.4062], ["O", "2i", 0.41, 0.8008, 0.7164], ["O", "2i", 0.4645, 0.4146, 0.3191], ["N", "2i", 0.1454, 0.6532, 0.8257], ["N", "2i", 0.1449, 0.0826, 0.3613], ["N", "2i", 0.2059, 0.2526, 0.0084], ["N", "2i", 0.2113, 0.4322, 0.0803], ["N", "2i", 0.4584, 0.6339, 0.0594], ["S", "2i", 0.3364, 0.6897, 0.7037]], "relaxed_in": "r²SCAN+rVV10", "starting_structure": "a measured one from the Crystallography Open Database"}, "values": {"band_gap_eV": 3.14, "gap_type": "indirect", "valence_top_at": "zone-boundary point k = (0, 0.5, 0)", "conduction_bottom_at": "zone-boundary point k = (0.5, 0.5, 0.5)", "least_direct_gap_eV": 3.2, "least_direct_gap_at": "near k = (−0.32, 0.36, 0.09)", "band_gap_with_spin_orbit_eV": 3.14}, "ground_state": {"method": "r²SCAN+rVV10", "program": "dft", "energy_above_hull_meV_per_atom": 326, "band_gap_eV": 2.28, "magnetic_order": "none"}, "notes_on_the_results": {"notes": ["Spin–orbit coupling doesn't change the gap in r²SCAN on this structure, and so is taken not to change HSE06's.", "The remaining notes are on the crystal's structure and ground state.", "Its volume ends 7% smaller than in the measured structure from which it began. The calculation leaves out thermal and zero-point expansion."]}, "run_times": {"this_property": ["HSE06 single point with band energies (70 atoms, 20 k-points, bands at 7 k-points): 99 s on 32 vCPUs (Intel Xeon).", "r²SCAN single point, 2 runs (70 atoms): 16 s (16 k-points) and 55 s (72 k-points) on 16 vCPUs (Intel Xeon).", "r²SCAN single point with band energies, 3 runs (70 atoms, 16 k-points): from 23 s (bands at 81 k-points) to 76 s (bands at 91 k-points) on 16 vCPUs, summing to 2.1 min.", "r²SCAN+SOC single point with band energies (70 atoms, 16 k-points, with a search for the band edges over many further k-points): 47 s on 16 vCPUs (Intel Xeon).", "Together these used 2.0 vCPU-hours.", "Of these, the runs added for a study of the band edges with spin–orbit coupling (methods run: r²SCAN, r²SCAN+SOC) used 66 vCPU-minutes.", "A calculation may also rest on runs that weren't added for it."]}}